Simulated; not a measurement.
{"formula": "KPu(SO4)2", "space_group": "P-1", "property": "relaxed structure and formation energy", "method": {"name": "r²SCAN", "program": "dft", "known_error": "On compounds of Pa to Cm in our tests, with or without rVV10, it missed over 50 measured formation enthalpies by 0.07 to 0.08 eV per atom and 147 volumes by 2.2% on average."}, "notes": ["The values with spin–orbit coupling rest on a further run, with no atom moved and the spins started along c. All the others leave it out. With Pa to Cm we haven't tested the coupling's effect on the formation energy against measurement, and it can differ much between functionals and between programs.", "The hull is built from a list of measured and predicted phases of these elements, in the same method. Most of those were relaxed by a learned potential and then loosely by DFT, which in a few left the potential's cell as it was.", "In our tests the cohesive energies of Th to Cm missed by up to 1 eV per atom.", "The density takes Pu's mass number as 244.", "A label such as S1 counts that element's sites, in the structure's order.", "Our list of phases has no other structure of this formula, so none was compared.", "A partly filled 5f shell has several states in r²SCAN, and a calculation can end in one that is up to 0.1 eV per atom above the lowest, with another gap and another ranking of the magnetic orders.", "The moments on plutonium are the spins alone, without the orbital moment, which opposes the spin and is usually as large or larger. The real moments on plutonium, and their order, may be quite different, or they may vanish. With five 5f electrons plutonium's real moment is about 1 μB at most, and with six it is zero, so a larger spin here doesn't mean a larger real moment.", "Plutonium has no stable isotope, so this crystal is radioactive.", "With spin–orbit coupling a gap in r²SCAN is usually too narrow, so it needn't be nearer the real one than the gap without.", "r²SCAN can choose the wrong magnetic order, or give one to a crystal that really has none."], "caution": "Some of these results are doubtful; see the notes after them.", "values": {"formation_energy_eV_per_atom": -2.18, "energy_above_hull_meV_per_atom": 0, "cohesive_energy_eV_per_atom": 4.91, "band_gap_eV": 0.83, "gap_is_direct": true, "least_direct_gap_eV": 0.83, "density_g_per_cm3": 5.0, "volume_Å3_per_atom": 13.16, "magnetic_order": "ferromagnetic", "kind_of_order_is_decided_in_this_method": false, "net_moment_μB_per_formula_unit": 5.0, "formation_energy_with_spin_orbit_eV_per_atom": -2.169, "band_gap_with_spin_orbit_eV": 0.73, "dimensions_of_bonding": 3, "is_polar": false, "nearest_neighbours_Å": {"S–O": 1.46, "Pu–O": 2.43, "K–O": 2.67}, "neighbours": {"K": "10 O at 2.67 to 3.25 Å [2 more O at 3.39 to 3.47 Å]", "Pu": "9 O at 2.43 to 2.87 Å [1 more O at 3.34 Å]", "S1 and S2": "4 O at 1.46 to 1.50 Å", "O1 and O8": "1 S at 1.48 to 1.50 Å, 1 Pu at 2.43 to 2.51 Å and 2 K at 2.68 to 2.93 Å", "O2": "1 S at 1.49 Å, 2 Pu at 2.54 and 2.87 Å and 1 K at 3.07 Å", "O3, O4 and O7": "1 S at 1.48 Å, 1 Pu at 2.43 to 2.65 Å and 1 K at 2.67 to 2.82 Å", "O5": "1 S at 1.46 Å and 1 Pu at 2.50 Å", "O6": "1 S at 1.47 Å, 1 Pu at 2.58 Å and 2 K at 2.81 and 3.25 Å"}, "shortest_distances_of_other_pairs_Å": {"Pu–S": 3.14, "K–S": 3.37}, "lowest_mixture_of_other_formulas": [{"formula": "Pu2(SO4)3", "space_group": "C2/c", "share_of_atoms": 0.708, "formation_energy_eV_per_atom": -2.158, "structure_is_by_analogy": true}, {"formula": "K2SO4", "space_group": "Pnma", "share_of_atoms": 0.292, "formation_energy_eV_per_atom": -2.047, "structure_is_from": "the Materials Project"}], "energy_above_that_mixture_meV_per_atom": -55}, "structure": {"cell": {"a": 5.399, "b": 6.962, "c": 8.429, "alpha": 86.39, "beta": 87.75, "gamma": 88.07}, "sites": [["K", "2i", 0.2438, 0.1521, 0.3169], ["Pu", "2i", 0.1871, 0.315, 0.8007], ["S", "2i", 0.2606, 0.6708, 0.4274], ["S", "2i", 0.2798, 0.8028, 0.9515], ["O", "2i", 0.0343, 0.8008, 0.4174], ["O", "2i", 0.1178, 0.6425, 0.9156], ["O", "2i", 0.169, 0.8837, 0.0968], ["O", "2i", 0.2433, 0.5369, 0.299], ["O", "2i", 0.2644, 0.574, 0.5868], ["O", "2i", 0.2885, 0.9496, 0.818], ["O", "2i", 0.4652, 0.2746, 0.0212], ["O", "2i", 0.4843, 0.7878, 0.3978]], "relaxed_in": "r²SCAN", "before_relaxation": {"source": "a guess, made by putting other elements into another crystal's structure, and relaxing or resizing it with learned potentials", "space_group": "P-1", "cell": {"a": 5.458, "b": 7.046, "c": 8.531, "alpha": 85.64, "beta": 88.84, "gamma": 88.22}, "sites": [["K", "2i", 0.2428, 0.1463, 0.308], ["Pu", "2i", 0.1942, 0.3214, 0.7917], ["S", "2i", 0.2539, 0.668, 0.4277], ["S", "2i", 0.2786, 0.7952, 0.9542], ["O", "2i", 0.035, 0.7995, 0.4234], ["O", "2i", 0.1447, 0.6311, 0.9045], ["O", "2i", 0.1468, 0.8611, 0.0938], ["O", "2i", 0.2119, 0.5313, 0.3085], ["O", "2i", 0.281, 0.5754, 0.5856], ["O", "2i", 0.2886, 0.947, 0.8275], ["O", "2i", 0.4679, 0.2684, 0.0042], ["O", "2i", 0.475, 0.779, 0.3851]]}}, "notes_on_the_results": {"notes": ["DFT reaches this structure both by itself and after a learned potential has taken the relaxation's first steps. No distortion of lower symmetry was looked for, except any that an order of spins or orbitals brings, so the crystal may be unstable against one.", "The lowest orders that were compared lie within 1 meV per magnetic atom of each other, so in this method the crystal would order only below about 10 K, if at all, unless other pairs of spins couple more strongly.", "Through its 9 O, Pu shares edges with 1 Pu and 2 S, and corners with 5 S. Through its 4 O, S1 shares an edge with 1 Pu, and corners with 2 Pu. Through its 4 O, S2 shares an edge with 1 Pu, and corners with 3 Pu. That count leaves out K.", "The formation energy is relative to bcc K, distorted δ-Pu (not its usual form, antiferromagnetic in r²SCAN, unlike the real metal), orthorhombic S₈ and O₂ molecules.", "The magnetic order is undecided, since the lowest states are too close to rank with confidence.", "The band gap is direct, at the zone-boundary point k = (0.5, 0.5, 0.5). Both edges of the gap belong to the majority spin. The valence bands are as high at the zone-boundary point k = (0.5, 0.5, 0), to within 0.01 eV. r²SCAN puts the filled 5f levels of plutonium too high and the empty ones too low, so the real gap may be much wider than r²SCAN's, as it was by 1.5 to 2 eV in our tests of three dioxides. Here k is in the reciprocal axes of the conventional cell."]}, "run_times": {"relaxation_and_ground_state": ["The learned potential PET-OMat, first guess at the structure, which DFT may not use (24 atoms): 14 s on 4 vCPUs (AMD EPYC).", "r²SCAN single point, 27 runs (spin-polarised): from 37 s (24 atoms, 72 k-points, light settings) to 5.9 min (48 atoms, 36 k-points, light settings) on 16 vCPUs, summing to 44 min.", "r²SCAN relaxation, 3 runs (24 atoms, spin-polarised): from 2.0 min (72 k-points, 2 steps) to 22 min (72 k-points, 30 steps) on 16 vCPUs (AMD EPYC), summing to 30 min.", "r²SCAN relaxation, with its SCF unconverged (24 atoms, 36 k-points, spin-polarised): 79 s on 16 vCPUs (AMD EPYC).", "r²SCAN single point with band energies, 3 runs (24 atoms, spin-polarised): from 47 s (48 k-points, bands at 22 k-points) to 2.3 min (120 k-points, bands at 229 k-points) on 16 vCPUs (AMD EPYC), summing to 4.6 min.", "r²SCAN+SOC single point with band energies, 2 runs (24 atoms, 48 k-points): 6.4 min (bands at 22 k-points) and 16 min (with a search for the band edges over many further k-points) on 16 vCPUs (AMD EPYC).", "Together these used 27 vCPU-hours."]}}